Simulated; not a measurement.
{"formula": "Sr2Pd3GaGe4", "space_group": "P-4m2", "property": "orbital make-up of the electronic states", "method": {"name": "r²SCAN, with Löwdin's projections of the states", "program": "our DFT code", "known_error": "In our tests on 61 crystals, our DFT code and VASP agreed within 0.05 eV on a centre and 1 point on a share nine times in ten, but another choice of orbitals often changes a share by 10 to 60% of itself, and typically moves a centre by 0.1 eV, or by 0.3 for an early metal's d and 0.7 for a metal's p."}, "notes": ["Our DFT code projects the states on free atoms' orbitals, made orthogonal by Löwdin's method, and our own script averages over energy, so counts and shares are approximate.", "A shell's centre is the mean energy of the middle 80% of its filled states, over all its element's atoms, and its marks are the means around their 10% and 90% points. Its count includes its share of the bonds, so a formally empty shell has one too.", "Energies are from the Fermi level, and states are counted down to −12 eV, or −17 for Ga 4s, Ga 4p, Ge 4s and Ge 4p. A shell may have gaps between its marks, so its centre is a mean and needn't be a level. Weight in a distant band can pull a mark far out, and the centre too.", "Densities of states are of both spins, and are converged to about 5%, except beside narrow peaks and in dips. Those at the Fermi level are averaged over about 0.1 eV, so beside a steep edge they take in its tail.", "The rest of the states lies in shells that aren't named, such as most elements' outer s, or in no orbital, as between the atoms. Most metals' empty p shells aren't projected on, so their neighbours' counts and shares take in part of that weight.", "The empty d shell of Sr is projected on for the shares, and not for the counts.", "The d shell of Sr is wide enough to take in part of the neighbours' states, so its weight at the Fermi level can be too high."], "structure": {"cell": {"a": 4.338, "c": 10.603}, "sites": [["Sr", "2g", 0, 0.5, 0.2529], ["Pd", "1a", 0, 0, 0], ["Pd", "2g", 0, 0.5, 0.6249], ["Ga", "1b", 0.5, 0.5, 0], ["Ge", "1c", 0.5, 0.5, 0.5], ["Ge", "1d", 0, 0, 0.5], ["Ge", "2g", 0, 0.5, 0.8626]], "relaxed_in": "r²SCAN", "starting_structure": "a calculated one from the Alexandria database"}, "values": {"filled_shells": {"Pd 4d": {"electrons_per_atom": 9.3, "centre_eV": -3.46, "lower_mark_eV": -5.0, "upper_mark_eV": -1.8}, "Ga 4s": {"electrons_per_atom": 1.1, "centre_eV": -6.8, "lower_mark_eV": -10.4, "upper_mark_eV": -1.9}, "Ga 4p": {"electrons_per_atom": 2.2, "centre_eV": -4.02, "lower_mark_eV": -9.3, "upper_mark_eV": -0.9}, "Ge 4s": {"electrons_per_atom": 1.5, "centre_eV": -8.58, "lower_mark_eV": -10.5, "upper_mark_eV": -2.5}, "Ge 4p": {"electrons_per_atom": 3.0, "centre_eV": -3.01, "lower_mark_eV": -6.1, "upper_mark_eV": -0.5}}, "states_at_the_fermi_level_per_eV_per_atom": 0.41, "mean_states_per_eV_per_atom_in_ranges_from_the_fermi_level": {"−1.5 to 0 eV": 0.48, "−0.3 to 0 eV": 0.43, "0 to 0.3 eV": 0.36, "0 to 1.5 eV": 0.32}, "shares_at_the_fermi_level_percent": {"Ge 4p": 46, "Pd 4d": 20, "Sr 4d": 17, "Ge 4s": 6, "Ga 4p": 4, "Ga 4s": 1, "the rest": 6}, "states_at_the_fermi_level_per_eV_per_atom_of_its_element": {"Sr 4d": 0.35, "Pd 4d": 0.27, "Ga 4s": 0.052, "Ga 4p": 0.16, "Ge 4s": 0.062, "Ge 4p": 0.47}}, "ground_state": {"method": "r²SCAN", "program": "our DFT code", "energy_above_hull_meV_per_atom": 32, "magnetic_order": "none"}, "notes_on_the_results": {"notes": ["Within 1.5 eV of the Fermi level the density of states, per eV and atom and averaged over about 0.1 eV, is highest (0.58) at −0.70 eV. Within 1.5 eV of the Fermi level it is lowest (0.25) at +1.45 eV."]}, "run_times": {"this_property": ["Our DFT code, r²SCAN single point with density of states, 2 runs (10 atoms, 256 k-points, 1,575-point k-mesh for the density of states): 29 to 30 s each on 16 vCPUs (AMD EPYC).", "Of these, the runs added for the analysis of the shells (methods run: r²SCAN) used 8.0 vCPU-minutes.", "Of these, the runs added for the analysis of the Fermi level (methods run: r²SCAN) used 7.7 vCPU-minutes.", "A calculation may also rest on runs that weren't added for it."]}}